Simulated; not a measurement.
{"formula": "Sc4SnS2", "space_group": "Cmcm", "property": "plasma frequency and Fermi velocity", "method": {"name": "r²SCAN", "program": "The DFT code and BoltzTraP2 26.3.1", "known_error": "In our tests on 28 metals, its plasma frequencies missed the measured ones by 13% in the median and were mostly too high, most of all in the magnets Fe and FeSn, at 1.7 and 2.6 times the measured."}, "notes": ["BoltzTraP2 interpolated the bands from 350 irreducible k-points. The sums over the Fermi surface are at 300 K, without spin–orbit coupling. The plasma frequency is Drude's, unscreened. All electrons are taken to have one mean free path λ, which isn't calculated. Correlations that make electrons heavier are left out."], "values": {"plasma_frequency_eV": 2.74, "rms_fermi_velocity_1e5_m_per_s": 3.12, "resistivity_times_mean_free_path_1e-16_ohm_m2": 21.3, "lowest_plasma_frequency_eV": 2.16, "highest_plasma_frequency_eV": 3.36, "resistivity_times_mean_free_path_along_best_axis_1e-16_ohm_m2": 14.2, "resistivity_times_mean_free_path_along_worst_axis_1e-16_ohm_m2": 35.5}, "structure": {"cell": {"a": 3.704, "b": 12.415, "c": 12.493}, "sites": [["Sc", "4a", 0, 0, 0], ["Sc", "4c", 0, 0.4224, 0.25], ["Sc", "8f", 0, 0.2633, 0.6174], ["Sn", "4c", 0, 0.1034, 0.25], ["S", "8f", 0, 0.3659, 0.0565]], "relaxed_in": "r²SCAN", "starting_structure": "a calculated one from the Alexandria database"}, "ground_state": {"method": "r²SCAN", "program": "dft", "energy_above_hull_meV_per_atom": 19, "magnetic_order": "none"}, "notes_on_the_results": {"notes": ["The plasma frequency is 3.36 eV along a, 2.55 along b and 2.16 along c, with a root mean square of 2.74. On their own k-mesh, these sums have 0.60 states per eV and atom at the Fermi level.", "The resistivity times λ is 14.2 × 10⁻¹⁶ Ω m² along a, 23.6 along b and 35.5 along c, with a harmonic mean of 21.3."]}, "run_times": {"this_property": ["r²SCAN single point with band energies, 5 runs (14 atoms, 192 k-points): from 17 s (bands at 68 k-points) to 37 s (bands at 350 k-points) on 16 vCPUs (AMD EPYC), summing to 2.2 min.", "BoltzTraP2, band interpolation and Boltzmann transport, 3 runs (14 atoms, 8 bands): from 5 s (68 irreducible k-points) to 5 s (350 irreducible k-points) on 4 vCPUs (AMD EPYC), summing to 15 s.", "Together these used 37 vCPU-minutes."]}}